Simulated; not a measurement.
{"formula": "SrAgScSe3", "space_group": "Pnma", "property": "refractive index and optical absorption", "method": {"name": "r²SCAN by independent particles, moved to HSE06's gap, without excitons, local fields, phonons or spin–orbit coupling", "program": "dft", "known_error": "In our tests on 54 crystals with direct gaps over 1.2 eV, it missed the refractive index measured below the gap by 3% on average, while Abbe numbers were about a quarter too high, and absorption near the edge was often only half the measured."}, "notes": ["The onsets share the error of HSE06's gap. In our tests on 80 compounds of Cu or Ag, HSE06 missed the measured gap by 0.35 eV on average, and was usually too narrow.", "The remaining notes are on the crystal's structure and ground state.", "r²SCAN puts Cu's and Ag's filled d levels too high, so such a compound's gap is typically 0.6 to 1.1 eV too narrow, and can close."], "caution": "Some of these results are doubtful; see the notes after them.", "structure": {"cell": {"a": 13.66, "b": 4.068, "c": 10.499}, "sites": [["Ag", "4c", 0.0043, 0.25, 0.0917], ["Sr", "4c", 0.2692, 0.25, 0.5481], ["Sc", "4c", 0.4857, 0.25, 0.8328], ["Se", "4c", 0.1181, 0.25, 0.8651], ["Se", "4c", 0.1427, 0.25, 0.2622], ["Se", "4c", 0.4017, 0.25, 0.0657]], "relaxed_in": "r²SCAN", "starting_structure": "a calculated one from the Open Quantum Materials Database"}, "values": {"refractive_index_at_long_wavelengths": 2.67, "electronic_permittivity": 7.11, "refractive_index_at_589_nm": 2.98, "refractive_index_at_589_nm_by_polarisation": {"along a": 2.9, "along b": 2.98, "along c": 3.05}, "birefringence_at_long_wavelengths": 0.068, "birefringence_at_589_nm": 0.152, "abbe_number": null, "onset_of_direct_absorption_at_1_per_μm_eV": 2.2, "onset_above_band_gap_eV": 0.5, "onset_of_direct_absorption_at_10_per_μm_eV": 2.85, "direct_absorption_at_589_nm_per_μm": 0.83, "efficiency_of_an_ideal_solar_cell_0.5_μm_thick_by_direct_absorption_percent": 17.4}, "ground_state": {"method": "r²SCAN", "program": "dft", "energy_above_hull_meV_per_atom": 16, "magnetic_order": "none"}, "notes_on_the_results": {"notes": ["Every transition is moved up by 0.53 eV, which makes the least direct gap 1.70 eV, as in HSE06. That is also its band gap.", "The transition across r²SCAN's least direct gap, at Γ, is forbidden or nearly so: its Kane energy 2|p|²/m is under 0.01 eV. The first transition at that point whose mean Kane energy is 1 eV or more lies 0.88 eV higher.", "Direct absorption that is under 1 per μm, but can still matter in a thick piece, begins at the least direct gap of 1.70 eV.", "Some polarisation reaches 1 per μm at 1.87 eV, and at 2.40 eV all of them do, a spread of 0.53 eV. By axis, it is first reached at 2.40 eV along a, 1.87 eV along b and 2.28 eV along c. In between, the strongest absorption falls back to 1.9 per μm, at 2.02 eV.", "Up to 9 eV, the mean ε₂, smoothed by 0.1 eV, has peaks of 8.8 at 3.6 eV and 8.4 at 5.3 eV.", "Light of 589 nm lies above the direct gap, so the index there is the real part of a complex one, which we haven't tested and which can change fast with the wavelength. The mean index rises by 0.2620 from 656 to 486 nm, for an Abbe number of 7.6, which doesn't count, since the crystal absorbs at or near those wavelengths.", "Sunlight (AM1.5G) offers 22.6 mA/cm² above the band gap of 1.70 eV, of which a film 500 nm thick on a mirror, with no reflection at its front, absorbs 13.7. With only the radiative loss of a perfect absorber with that gap, a film's efficiency would be 17.4%."]}, "run_times": {"this_property": ["HSE06 single point (24 atoms, 32 k-points): 80 s on 32 vCPUs (Intel Xeon).", "r²SCAN single point with independent-particle optics (24 atoms, 36 k-points, 18-point k-mesh for the optics, 323 bands, k·p interpolation between the k-points): 6.1 min on 4 vCPUs (Intel Xeon).", "r²SCAN single point with independent-particle optics (24 atoms, 36 k-points, 1 k-point for the optics, 76 empty bands): 2.0 min on 4 vCPUs (Intel Xeon).", "Together these used 75 vCPU-minutes."]}}